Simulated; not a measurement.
{"formula": "La3Sn", "space_group": "Pm-3m", "property": "a calculation that gave no result", "of": {"calculation": "magnetocrystalline anisotropy", "settings": {"functional": "r2SCAN", "self-consistent": false}}, "method": {"name": "magnetocrystalline anisotropy, for the crystal as relaxed in r²SCAN", "program": "dft"}, "caution": "The crystal's structure or ground state is in some doubt; see the notes after the results.", "structure": {"cell": {"a": 5.047}, "sites": [["La", "3c", 0, 0.5, 0.5], ["Sn", "1a", 0, 0, 0]], "relaxed_in": "r²SCAN", "starting_structure": "a calculated one from the Materials Project"}, "ground_state": {"method": "r²SCAN", "program": "dft", "energy_above_hull_meV_per_atom": 0, "magnetic_order": "ferromagnetic", "kind_of_order_is_decided_in_this_method": false}, "notes_on_the_results": {"notes": ["No orbital moments are given, since the spins' response to spin–orbit coupling could not be solved. By its cubic symmetry the crystal has no anisotropy of second order.", "The remaining notes are on the crystal's structure and ground state.", "Learned potentials relaxed some other structures of this formula and put them higher, and DFT didn't calculate them, so one may still be lower.", "The magnetic order is undecided, since the lowest states are too close to rank with confidence. DFT often gives a metal weak moments that the real one lacks, so this one's may not be real."]}, "run_times": {"this_calculation": ["r²SCAN single point with force-theorem magnetic anisotropy, stopped by an error (4 atoms, 500 k-points, spin-polarised): 6 s on 16 vCPUs (AMD EPYC)."]}}